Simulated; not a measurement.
{"formula": "Mn2Zn5", "space_group": "C2/c", "property": "relaxed structure and formation energy", "method": {"name": "r²SCAN", "program": "dft", "known_error": "On magnetic metals in our tests, it missed measured formation enthalpies by 0.08 eV per atom and volumes by 2% on average. Its competing phases and elements may have used any of our builds. Put on one zero, their energies agreed within 0.13 meV per atom in nine of ten, but about one magnetic run in fifty ended in another state."}, "notes": ["A learned potential took the relaxation's first steps, and DFT finished it. No distortion of lower symmetry was looked for, except any that an order of spins or orbitals brings, so the crystal may be unstable against one.", "The hull is built from a list of measured and predicted phases of these elements, in the same method. Most of those were relaxed by a learned potential and then loosely by DFT, which in a few left the potential's cell as it was.", "In our tests the cohesive energies of 22 transition metals missed by 0.4 eV per atom on average, and a compound carries its elements' errors in proportion.", "The states at the Fermi level are averaged over about 0.1 eV.", "A label such as Zn1 counts that element's sites, in the structure's order.", "The formation energy is relative to antiferromagnetic δ-Mn (lower in r²SCAN than its usual form) and hcp Zn.", "Our list of phases has no other structure of this formula, so none was compared.", "r²SCAN can give a metal moments that are too large, or that the real one lacks, and can choose the wrong order."], "values": {"formation_energy_eV_per_atom": -0.061, "energy_above_hull_meV_per_atom": 41, "cohesive_energy_eV_per_atom": 2.03, "band_gap_eV": 0.0, "states_at_fermi_level_per_eV_per_atom": 0.39, "unenhanced_sommerfeld_coefficient_mJ_per_K2_per_mol_of_atoms": 0.92, "density_g_per_cm3": 7.33, "volume_Å3_per_atom": 14.13, "magnetic_order": "antiferromagnetic", "kind_of_order_is_decided_in_this_method": true, "net_moment_μB_per_formula_unit": 0.0, "dimensions_of_bonding": 3, "is_polar": false, "nearest_neighbours_Å": {"Zn–Zn": 2.64, "Mn–Zn": 2.68}, "neighbours": {"Mn": "10 Zn at 2.68 to 2.73 Å and 2 Mn at 2.74 and 2.75 Å [anticuboctahedron]", "Zn1": "6 Mn (2 at 2.68 and 4 at 2.71 Å) and 6 Zn (4 at 2.72 and 2 at 2.75 Å) [anticuboctahedron]", "Zn2": "4 Mn (1 at 2.68, 2 at 2.70 and 1 at 2.71 Å) and 8 Zn at 2.68 to 2.77 Å [anticuboctahedron]", "Zn3": "9 Zn at 2.64 to 2.77 Å and 3 Mn (1 at 2.71 and 2 at 2.73 Å) [anticuboctahedron]"}, "lowest_mixture_of_other_formulas": [{"formula": "MnZn3", "space_group": "Pm-3m", "share_of_atoms": 0.571, "formation_energy_eV_per_atom": -0.101, "structure_is_from": "the Materials Project"}, {"formula": "MnZn2", "space_group": "P6_3/mmc", "share_of_atoms": 0.429, "formation_energy_eV_per_atom": -0.105, "structure_is_by_analogy": true}], "energy_above_that_mixture_meV_per_atom": 41}, "structure": {"cell": {"a": 12.16, "b": 4.64, "c": 7.032, "beta": 94.1}, "sites": [["Mn", "8f", 0.0721, 0.1706, 0.1088], ["Zn", "4e", 0, 0.6741, 0.25], ["Zn", "8f", 0.1417, 0.3296, 0.4629], ["Zn", "8f", 0.2144, 0.1711, 0.8258]], "relaxed_in": "r²SCAN", "before_relaxation": {"source": "a calculated one from the Alexandria database", "space_group": "C2/c", "cell": {"a": 11.992, "b": 4.738, "c": 6.995, "beta": 93.05}, "sites": [["Mn", "8f", 0.0709, 0.1625, 0.1068], ["Zn", "4e", 0, 0.6709, 0.25], ["Zn", "8f", 0.1386, 0.3314, 0.4574], ["Zn", "8f", 0.2139, 0.162, 0.826]]}}, "notes_on_the_results": {"notes": ["The relaxed crystal is itself among the listed phases, one from Alexandria."]}, "run_times": {"relaxation_and_ground_state": ["The learned potential PET-OMat, first guess at the structure, which DFT may not use (14 atoms): 11 s on 4 vCPUs (AMD EPYC).", "r²SCAN single point, 4 runs (spin-polarised): from 11 s (14 atoms, 50 k-points) to 70 s (14 atoms, 240 k-points, light settings) on 4 vCPUs (AMD EPYC 9R45), summing to 2.8 min.", "r²SCAN single point, 6 runs (spin-polarised): from 10 s (14 atoms, 240 k-points, light settings) to 27 s (28 atoms, 120 k-points, light settings) on 16 vCPUs (AMD EPYC), summing to 96 s.", "r²SCAN single point, 6 runs (spin-polarised): from 3 s (14 atoms, 240 k-points, light settings) to 4 s (28 atoms, 224 k-points) on one H100 GPU, summing to 21 s.", "r²SCAN relaxation, 3 runs (spin-polarised): from 4 s (28 atoms, 96 k-points, 5 steps) to 5 s (14 atoms, 240 k-points, 5 steps) on one H100 GPU, summing to 13 s.", "r²SCAN relaxation, 2 runs (spin-polarised, 4 steps): 30 s (14 atoms, 540 k-points) and 42 s (28 atoms, 224 k-points) on 16 vCPUs (AMD EPYC).", "r²SCAN single point with band energies (28 atoms, 224 k-points, bands at 178 k-points, spin-polarised): 5 s on one H100 GPU.", "Together these used 57 vCPU-minutes and 39 s of an H100."]}}